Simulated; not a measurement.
{"reaction": "[Zn(H₂O)₆]²⁺ + C₂H₄N₄ ⇌ [Zn(C₂H₄N₄)(H₂O)₅]²⁺ + H₂O", "what": "Binding of C₂H₄N₄, to give Zn(II) with 1 × 3-amino-1,2,4-triazole, at a net charge of +2", "ligand": {"name": "3-amino-1,2,4-triazole", "as_a_neutral_molecule": "C₂H₄N₄", "SMILES_without_its_movable_protons,_and_with_its_donors_numbered": "c1[n:3]c(N)[n-:1][n:2]1"}, "about": "An equilibrium in water at 25 °C and infinite dilution, of the sort that decides what wet etches, cleans and polishes dissolve and keep in solution. A complex here has one central atom, and is given in its lowest form found, with whatever number of bound waters that has. Ions and ligands are crossed to fill series, so many of these species would really precipitate, polymerise or react further, or form too slowly to be seen, and none of that is considered.", "series": ["Binding of C₂H₄N₄, to give M(II) with 1 × 3-amino-1,2,4-triazole, at a net charge of +2", "Binding of L, with a charge of 0, to give Zn(II) with 1 × L, at a net charge of +2", "Binding of C₂H₄N₄, to give Zn(II) with n × 3-amino-1,2,4-triazole, at a net charge of +2"], "method": {"solvent": "There are two models of the water, both inside a continuum. The fuller one gives each solute 12 explicit outer waters, beyond any that are bound to its centre. The other has no outer waters. The continuum has no hydrogen bonds, and hydrates small or highly charged ions too weakly, so without outer waters a reaction that neutralises charge is often too favourable by many powers of ten.", "structures": "The learned potential OrbMol-v2, with a cheap continuum and corrections from DFT, searched the number of bound waters, the donors, the protons' places, the shape and the conformation. The lowest forms were then relaxed in B3LYP-D4 by PySCF, in C-PCM water with SMD's radii, with def2-SVP on H to F, def2-TZVP on heavier atoms (less the main groups' f functions), and diffuse functions on N, chalcogens and halogens. They were ranked by their free energy in ωB97M-V, the main method, less 8 kJ/mol for each bound water, which is our estimate of its gain from outer waters. The lowest was given outer waters, as were any close second and any likely form with one or two more bound waters, which may last only among outer ones. The lowest of those was then taken, by that method and the potential's vibrations, or by DFT's own where those were in doubt. It's used in every method. The model with no outer waters uses the form from which that cluster was begun, which needn't be its own lowest. Except under its clusters, a species is described below as it is with no outer waters.", "outer_waters": "The learned potential searched about 250 arrangements of the outer waters on that form, and B3LYP-D4 relaxed the whole of the likeliest cluster in which the solute keeps its protons and ligands. Its vibrations are from one-sided differences of DFT's forces, less the potential's estimate of their anharmonic error. A solute X has the chemical potential of X(H₂O)₁₂, less that of (H₂O)₁₂ at a twelfth of the liquid's concentration. One minimum so stands for the liquid's many arrangements. Bound waters may come off as it relaxes, which leaves more than 12 outer ones, and those further ones are subtracted at water's own chemical potential. The solute's conformation isn't searched again among the waters, so it may keep an inner hydrogen bond that they would really open. A free ligand, or an ion with only water's ligands, usually has the mean of two or three independent searches. Any CCSD(T) value with outer waters is ωB97M-V's, plus what CCSD(T) changes in the reaction without them, in which each proton is for this counted as H₃O⁺ less H₂O. There is none if a species has another form among the waters.", "free_energies": "All methods share the terms for nuclear motion: a rigid rotor with B3LYP-D4's unscaled harmonic vibrations, from differences of its forces, with Grimme's free-rotor entropy for modes under about 100 cm⁻¹. Small imaginary wavenumbers, which waters' nearly free turns often give, count as real. The terms include the spin's multiplicity and the symmetry number, which for a complex and its clusters is that of its donors on the nearest ideal polyhedron, halved if it's chiral and its ligand isn't. A linear complex has the whole molecule's, if that is larger. Other forms, conformers and orbital degeneracy aren't counted. Solutes are at 1 mol/L, and water is the pure liquid.", "energies": "Final energies are single points by PySCF, in the def2-TZVPD basis with density fitting, in SMD's continuum of water at 25 °C, with SMD18's radii for Br and I and at least 2 Å for each metal. Elements past Kr have def2's scalar-relativistic core potentials, and there is no other relativity, no spin–orbit coupling and no counterpoise correction. The second continuum is C-PCM, with 1.2 times the van der Waals radii (1.32 Å for H, and at least 2.4 Å for metals) and no surface tensions. The values in a vacuum are on the same structures. There most ions with two or more negative charges don't bind their last electrons, which only the basis holds in. CCSD(T) is a composite estimate of its basis limit in a vacuum, with ωB97M-V's solvation energy added: Hartree–Fock in quadruple zeta, MP2's correlation extrapolated from triple and quadruple zeta (both by PySCF), and Psi4's DLPNO-CCSD(T) less its local MP2 in triple zeta, with its normal cut-offs, but for a tight one on pairs and looser ones on triples. The bases are jun-cc-pV(n+d)Z for H, B to F and Al to Cl, cc-pwCVnZ for the d block, and aug-cc-pwCVnZ less its highest diffuse shell for the heavier p block, with core potentials from Cu on. The d block's outer cores and the heavier p block's d shells are correlated, and other cores are frozen. On 14 small reactions of ours, the local approximation was 0.014 eV (0.6% of their mean size) from canonical CCSD(T) on average, and at most 0.04 eV (3%), and bound every complex a little too weakly.", "water": "With outer waters, a water molecule's chemical potential is the step from (H₂O)₁₂ to (H₂O)₁₃, by the means of about 16 searches of each. Without them, it's that of one molecule in the continuum, at 55.34 mol/L.", "properties": "Charges, spins and Wiberg's bond orders are of ωB97M-V's orbitals in SMD, in intrinsic atomic orbitals that are built on the free atoms' Hartree–Fock orbitals. The frontier levels are that calculation's too, where the lowest empty one is often a diffuse state, and the dipole is about the centre of mass.", "tests": "Of 464 species that were searched again with twice the starts, 13 came out over 14 kJ/mol lower with outer waters, which is 2.5 powers of ten in a constant, and 13 as much higher. The largest fall was 25 kJ/mol. Of 925 searches of outer waters on ions that had several, 1 ended over 25 kJ/mol above their middle one, or the lower of two. Such a stray is left out, but wouldn't be noticed in a complex with a ligand, which nearly always has only one. In 189 reactions with no outer waters, ωB97M-V/def2-QZVPPD was 2.9 kJ/mol from the main method on average (4.2% of their free energies' mean size). In 189 reactions with no outer waters, ωB97M-V by Psi4 was 0.9 kJ/mol from the main method on average (1.3% of their free energies' mean size).", "runs": "The runs below include those on rival forms, whose warnings needn't apply to the forms that are used."}, "results": [{"model": "with 12 outer waters", "equation": "[Zn(H₂O)₆]²⁺ + C₂H₄N₄ ⇌ [Zn(C₂H₄N₄)(H₂O)₅]²⁺ + H₂O", "known_error": "Against 553 binding constants that were measured, or follow from measured constants, ωB97M-V's values with 12 outer waters were 2.5 powers of ten off on average (50% of their mean size), with a mean error of +1.8. The other methods' average misses were: PBE0-D3(BJ) 3.3, r²SCAN-D4 2.9, CCSD(T) 2.5 (on 131). Between like-charged cases that differ only in the ion or the ligand, the 2741 changes were off by 67% of their measured mean size, and 92% of the 1754 of a power of ten or more had the right sign. Within one oxidation state, the 2708 changes were off by 67% of their measured mean size, and 92% of the 1736 of a power of ten or more had the right sign. The check of ωB97M-V, whose marks were 2 powers of ten, 50% and 85%, was missed. For the 270 with a ligand that we class, like this one, as binding by one donor, the mean error was +0.3, with a standard deviation of 1.9. For the 78 with this case's charges, the mean error was +2.4, with a standard deviation of 1.8. For the 45 with this ion, the mean error was +2.7, with a standard deviation of 2.1. Too few have this ligand to give an error for those.", "scatter": "Independent searches of one solute's outer waters scatter by about 6 kJ/mol, which here is a standard deviation of about 1.3 in the value.", "log₁₀ K of binding": {"ωB97M-V": 4.3, "PBE0-D3(BJ)": 3.5, "r²SCAN-D4": 3.2, "CCSD(T)": 4.1}, "agreement": "The 4 methods agree in sign, and span 1.1, or 26% of ωB97M-V's value. They share the structures and the model of the water, whose errors aren't in that spread."}, {"model": "with no outer waters", "equation": "[Zn(H₂O)₆]²⁺ + C₂H₄N₄ ⇌ [Zn(C₂H₄N₄)(H₂O)₅]²⁺ + H₂O", "known_error": "Against 553 binding constants that were measured, or follow from measured constants, ωB97M-V's values with no outer waters were 9.3 powers of ten off on average (185% of their mean size), with a mean error of +9.3. The other methods' average misses were: PBE0-D3(BJ) 10.0, r²SCAN-D4 10.1, LC-ωPBE-D3(BJ) 10.4, CCSD(T) 9.1 (on 188). Between like-charged cases that differ only in the ion or the ligand, the 2741 changes were off by 121% of their measured mean size, and 93% of the 1754 of a power of ten or more had the right sign. Within one oxidation state, the 2708 changes were off by 120% of their measured mean size, and 93% of the 1736 of a power of ten or more had the right sign. The check of ωB97M-V, whose marks were 2 powers of ten, 50% and 85%, was missed. For the 270 with a ligand that we class, like this one, as binding by one donor, the mean error was +6.9, with a standard deviation of 5.1. For the 78 with this case's charges, the mean error was +4.3, with a standard deviation of 3.5. For the 45 with this ion, the mean error was +8.0, with a standard deviation of 5.3. Too few have this ligand to give an error for those.", "log₁₀ K of binding": {"ωB97M-V": 1.9, "PBE0-D3(BJ)": 2.6, "r²SCAN-D4": 1.7, "LC-ωPBE-D3(BJ)": 3.1, "CCSD(T)": 1.7}, "agreement": "The 5 methods agree in sign, and span 1.4, or 74% of ωB97M-V's value. They share the structures and the model of the water, whose errors aren't in that spread.", "in_another_continuum": {"ωB97M-V in C-PCM": 3.0}}], "free_energy's_parts_kJ_per_mol": {"ωB97M-V energy in a vacuum": -93.5, "ωB97M-V SMD solvation": 57.6, "B3LYP-D4 nuclear motion, with spin and symmetry": 24.9, "total with no outer waters": -10.9, "ωB97M-V change to the model with outer waters": -13.5, "total with 12 outer waters": -24.4}, "species": [{"species": "[Zn(H₂O)₆]²⁺", "spin": "singlet", "coordination_number": 6, "shape": "octahedral", "bonds_to_the_centre": [{"donor": "H₂O", "B3LYP-D4_lengths_Å": [2.12, 2.12, 2.121, 2.125, 2.128, 2.128], "ωB97M-V_bond_orders": [0.11, 0.11, 0.11, 0.11, 0.11, 0.11]}], "ωB97M-V_charges_e": {"Zn": 1.58, "H₂O, on average": 0.07}, "most_positive_proton": {"on": "O", "ωB97M-V_charge_e": 0.436, "B3LYP-D4_bond_length_Å": 0.971}, "ωB97M-V_levels_eV": {"highest filled": -12.048, "lowest empty": 0.319}, "ωB97M-V_dipole_D": 6.14, "ωB97M-V_SMD_solvation_energy_kJ_per_mol": -912.2, "CCSD_T1_diagnostic": 0.0096, "B3LYP-D4_zero_point_energy_kJ_per_mol": 382.4, "B3LYP-D4_symmetric_stretch_of_the_bonds_to_the_centre_cm⁻¹": 347, "symmetry_number": 24, "searched": {"relaxations by the learned potential": 264, "constitutions ranked by DFT": 9, "forms that DFT began to relax": 6}, "other_forms": [{"form": "[Zn(H₂O)₅]²⁺", "spin": "singlet", "shape": "trigonal bipyramidal", "donors": {"H₂O": 5}, "free_energy_above_it_with_no_outer_waters_kJ_per_mol": {"ωB97M-V": 15.4, "PBE0-D3(BJ)": 12.4, "r²SCAN-D4": 18.5, "LC-ωPBE-D3(BJ)": 10.0}}], "its_clusters_with_outer_waters": [{"hydrogen_bonds_given_to_the_outer_waters": 12, "hydrogen_bonds_taken_from_them": 5, "ωB97M-V_charge_on_them_e": 0.56, "B3LYP-D4_bonds_to_the_centre_Å": {"H₂O": [2.102, 2.126, 2.15, 2.161, 2.169, 2.171]}, "ωB97M-V_chemical_potential_less_that_with_no_outer_waters_kJ_per_mol": -14.2}, {"hydrogen_bonds_given_to_the_outer_waters": 12, "hydrogen_bonds_taken_from_them": 5, "ωB97M-V_charge_on_them_e": 0.54, "B3LYP-D4_bonds_to_the_centre_Å": {"H₂O": [2.125, 2.137, 2.139, 2.141, 2.162, 2.184]}, "ωB97M-V_chemical_potential_less_that_with_no_outer_waters_kJ_per_mol": -15.3}, {"hydrogen_bonds_given_to_the_outer_waters": 11, "hydrogen_bonds_taken_from_them": 4, "ωB97M-V_charge_on_them_e": 0.56, "B3LYP-D4_bonds_to_the_centre_Å": {"H₂O": [2.119, 2.123, 2.126, 2.138, 2.162, 2.198]}, "ωB97M-V_chemical_potential_less_that_with_no_outer_waters_kJ_per_mol": -17.9}]}, {"species": "C₂H₄N₄", "spin": "singlet", "the_ligands'_movable_protons_are_on": {"ring N (like atom 2)": 1}, "most_positive_proton": {"on": "N", "ωB97M-V_charge_e": 0.373, "B3LYP-D4_bond_length_Å": 1.018}, "ωB97M-V_most_negative_donor's_charge_e": -0.55, "ωB97M-V_levels_eV": {"highest filled": -8.644, "lowest empty": 1.263}, "ωB97M-V_dipole_D": 2.88, "ωB97M-V_SMD_solvation_energy_kJ_per_mol": -58.5, "CCSD_T1_diagnostic": 0.0147, "B3LYP-D4_zero_point_energy_kJ_per_mol": 200.9, "symmetry_number": 1, "searched": {"relaxations by the learned potential": 132, "constitutions ranked by DFT": 3, "forms that DFT began to relax": 3}, "other_forms": [{"form": "C₂H₄N₄", "spin": "singlet", "the_ligands'_movable_protons_are_on": {"ring N (like atom 1)": 1}, "free_energy_above_it_with_no_outer_waters_kJ_per_mol": {"ωB97M-V": -3.2, "PBE0-D3(BJ)": -3.6, "r²SCAN-D4": -3.1, "LC-ωPBE-D3(BJ)": -4.1}}], "forms_compared_with_outer_waters": {"about": "Each is from its own search, and as DFT left it. Their free energies are by ωB97M-V and the learned potential's vibrations, and are unsure by about 10 kJ/mol. ", "forms": [{"form": "C₂H₄N₄", "spin": "singlet", "the_ligands'_movable_protons_are_on": {"ring N (like atom 2)": 1}, "free_energy_kJ_per_mol": 0}, {"form": "C₂H₄N₄", "spin": "singlet", "the_ligands'_movable_protons_are_on": {"ring N (like atom 1)": 1}, "free_energy_kJ_per_mol": 2}]}, "its_clusters_with_outer_waters": [{"hydrogen_bonds_given_to_the_outer_waters": 2, "hydrogen_bonds_taken_from_them": 4, "ωB97M-V_charge_on_them_e": -0.15, "ωB97M-V_chemical_potential_less_that_with_no_outer_waters_kJ_per_mol": 20.0}, {"hydrogen_bonds_given_to_the_outer_waters": 2, "hydrogen_bonds_taken_from_them": 3, "ωB97M-V_charge_on_them_e": -0.11, "ωB97M-V_chemical_potential_less_that_with_no_outer_waters_kJ_per_mol": 19.8}, {"hydrogen_bonds_given_to_the_outer_waters": 1, "hydrogen_bonds_taken_from_them": 3, "ωB97M-V_charge_on_them_e": -0.14, "ωB97M-V_chemical_potential_less_that_with_no_outer_waters_kJ_per_mol": 10.2}]}, {"species": "[Zn(C₂H₄N₄)(H₂O)₅]²⁺", "spin": "singlet", "coordination_number": 6, "shape": "octahedral", "opposite_each_other": ["H₂O and H₂O", "H₂O and H₂O", "H₂O and ring N (like atom 3) of C₂H₄N₄"], "bonds_to_the_centre": [{"donor": "ring N (like atom 3) of C₂H₄N₄", "B3LYP-D4_lengths_Å": [2.061], "ωB97M-V_bond_orders": [0.18]}, {"donor": "H₂O", "B3LYP-D4_lengths_Å": [2.148, 2.151, 2.152, 2.156, 2.179], "ωB97M-V_bond_orders": [0.1, 0.1, 0.11, 0.1, 0.1]}], "ωB97M-V_charges_e": {"Zn": 1.56, "C₂H₄N₄": 0.09, "H₂O, on average": 0.07}, "the_ligands'_movable_protons_are_on": {"ring N (like atom 1)": 1}, "most_positive_proton": {"on": "O", "ωB97M-V_charge_e": 0.435, "B3LYP-D4_bond_length_Å": 0.972}, "ωB97M-V_levels_eV": {"highest filled": -9.136, "lowest empty": 0.326}, "ωB97M-V_dipole_D": 14.51, "ωB97M-V_SMD_solvation_energy_kJ_per_mol": -882.2, "CCSD_T1_diagnostic": 0.0116, "B3LYP-D4_zero_point_energy_kJ_per_mol": 527.2, "symmetry_number": 4, "searched": {"relaxations by the learned potential": 176, "constitutions ranked by DFT": 29, "forms that DFT began to relax": 9}, "other_forms": [{"form": "[Zn(C₂H₄N₄)(H₂O)₅]²⁺", "spin": "singlet", "shape": "octahedral", "donors": {"ring N (like atom 1) of C₂H₄N₄": 1, "H₂O": 5}, "the_ligands'_movable_protons_are_on": {"ring N (like atom 3)": 1}, "free_energy_above_it_with_no_outer_waters_kJ_per_mol": {"ωB97M-V": 6.5, "PBE0-D3(BJ)": 4.7, "r²SCAN-D4": 4.2, "LC-ωPBE-D3(BJ)": 6.4}}, {"form": "[Zn(C₂H₄N₄)(H₂O)₄]²⁺", "spin": "singlet", "shape": "trigonal bipyramidal", "donors": {"ring N (like atom 1) of C₂H₄N₄": 1, "H₂O": 4}, "the_ligands'_movable_protons_are_on": {"ring N (like atom 3)": 1}, "free_energy_above_it_with_no_outer_waters_kJ_per_mol": {"ωB97M-V": 10.0, "PBE0-D3(BJ)": 5.1, "r²SCAN-D4": 10.2, "LC-ωPBE-D3(BJ)": 4.0}}], "B3LYP-D4_harmonic_wavenumbers_cm⁻¹": "33 60 72 85 90 111 112 113 118 129 142 146 148 158 164 174 191 204 224 263 285 292 309 328 398 399 405 407 417 434 450 518 538 546 548 561 592 601 653 752 764 906 988 1080 1096 1124 1239 1312 1361 1477 1564 1577 1578 1580 1584 1589 1591 1671 3276 3489 3600 3640 3744 3750 3751 3751 3753 3822 3826 3828 3828 3829", "B3LYP-D4_atoms_Å": "Zn 0.000 0.000 0.000; C 1.388 0.955 -2.569; N 1.478 0.768 -1.214; C 2.735 1.138 -0.909; N 3.310 1.091 0.309; N 3.342 1.518 -2.050; N 2.490 1.405 -3.114; H 0.484 0.746 -3.136; H 4.197 1.571 0.439; H 2.675 1.071 1.107; O -1.574 -0.765 1.253; O -0.935 -1.098 -1.595; O -1.330 1.634 -0.419; O 1.151 -1.751 0.507; O 0.756 0.981 1.793; H -1.360 -0.804 2.199; H -1.900 -0.996 -1.649; H 2.111 -1.613 0.559; H 0.373 1.858 1.962; H -2.000 1.806 0.262; H 4.294 1.858 -2.167; H 0.906 -2.173 1.347; H -1.873 -1.659 1.020; H -0.893 2.487 -0.576; H 0.641 0.483 2.619; H -0.781 -2.056 -1.558", "forms_compared_with_outer_waters": {"about": "Each is from its own search, and as DFT left it. Their free energies are by ωB97M-V and the learned potential's vibrations, and are unsure by about 10 kJ/mol. ", "forms": [{"form": "[Zn(C₂H₄N₄)(H₂O)₅]²⁺", "spin": "singlet", "shape": "octahedral", "donors": {"ring N (like atom 3) of C₂H₄N₄": 1, "H₂O": 5}, "the_ligands'_movable_protons_are_on": {"ring N (like atom 1)": 1}, "free_energy_kJ_per_mol": 0}, {"form": "[Zn(C₂H₄N₄)(H₂O)₅]²⁺", "spin": "singlet", "shape": "octahedral", "donors": {"ring N (like atom 1) of C₂H₄N₄": 1, "H₂O": 5}, "the_ligands'_movable_protons_are_on": {"ring N (like atom 3)": 1}, "free_energy_kJ_per_mol": 15}]}, "its_clusters_with_outer_waters": [{"hydrogen_bonds_given_to_the_outer_waters": 10, "hydrogen_bonds_taken_from_them": 1, "ωB97M-V_charge_on_them_e": 0.61, "B3LYP-D4_bonds_to_the_centre_Å": {"ring N (like atom 3) of C₂H₄N₄": [2.089], "H₂O": [2.131, 2.152, 2.153, 2.181, 2.194]}, "ωB97M-V_chemical_potential_less_that_with_no_outer_waters_kJ_per_mol": -21.6}], "the_first_cluster's_B3LYP-D4_atoms_Å": "Zn 0.000 0.000 0.000; C 1.460 0.226 -2.729; N 1.538 0.354 -1.370; C 2.819 0.697 -1.146; N 3.388 0.893 0.066; N 3.455 0.760 -2.330; N 2.592 0.460 -3.349; H 0.542 -0.046 -3.246; H 4.290 1.360 0.087; H 2.735 1.128 0.817; O -1.475 -0.417 1.551; O -1.196 -1.166 -1.324; O -1.127 1.676 -0.745; O 1.094 -1.716 0.699; O 0.909 1.289 1.525; H -1.046 -0.320 2.435; H -2.121 -0.841 -1.287; H 2.010 -1.530 0.954; H 0.426 2.151 1.521; H -2.063 1.416 -0.892; H 4.446 1.004 -2.512; H 0.718 -2.284 1.421; H -1.814 -1.354 1.509; H -1.121 2.419 -0.098; H 0.737 0.901 2.413; H -1.225 -2.138 -1.155; O 0.858 -2.282 4.975; H 1.806 -2.362 5.167; H 0.411 -2.541 5.797; O -1.312 -3.854 -0.829; H -0.564 -4.372 -0.434; H -1.741 -4.438 -1.472; O -3.544 0.344 -1.076; H -4.266 0.544 -1.690; H -3.885 0.532 -0.171; O -3.020 3.308 2.696; H -3.377 2.451 2.357; H -2.900 3.174 3.649; O 0.047 -3.381 2.558; H -0.917 -3.241 2.460; H 0.294 -3.076 3.460; O -2.478 -2.904 1.479; H -3.446 -2.731 1.401; H -2.200 -3.300 0.621; O -5.129 -2.248 1.111; H -5.659 -2.148 1.917; H -5.084 -1.353 0.737; O -0.728 3.472 1.277; H -0.475 4.397 1.144; H -1.538 3.480 1.854; O 0.650 -5.168 0.531; H 0.565 -4.617 1.341; H 1.544 -4.990 0.200; O -0.021 0.063 3.818; H 0.326 -0.735 4.283; H -0.384 0.639 4.508; O -3.836 0.915 1.599; H -4.459 0.420 2.153; H -2.977 0.421 1.660; O 6.163 1.451 -2.753; H 6.709 0.723 -3.089; H 6.284 2.164 -3.400"}], "run_times": ["a search by a learned potential (OrbMol-v2, with a cheap continuum), with single points by B3LYP-D4 in C-PCM water in PySCF, 3 runs (3 to 22 atoms): 18 to 226 s each on 8 vCPUs (AMD EPYC).", "relaxation of the likeliest forms by B3LYP-D4 in C-PCM water, in PySCF, 2 runs (19 to 26 atoms): 412 to 885 s each on 8 vCPUs (AMD EPYC).", "a search by a learned potential (OrbMol-v2, with a cheap continuum), with single points and forces by B3LYP-D4 in C-PCM water in PySCF, 2 runs (19 to 26 atoms): 164 to 1,043 s each on 8 vCPUs (AMD EPYC, Intel Xeon).", "relaxation of the likeliest forms by B3LYP-D4 in C-PCM water, in PySCF, 2 runs (3 to 10 atoms): 17 to 81 s each on 4 vCPUs (AMD EPYC).", "vibrations by B3LYP-D4 in C-PCM water, in PySCF, 3 runs (3 to 10 atoms): 5 to 109 s each on 4 vCPUs (AMD EPYC, Intel Xeon).", "def2-TZVPD single points in PySCF, in four functionals in SMD water, and in ωB97M-V also in C-PCM and a vacuum, 10 runs (3 to 26 atoms): 11 to 955 s each on 4 vCPUs (AMD EPYC).", "vibrations by B3LYP-D4 in C-PCM water, in PySCF, 5 runs (16 to 26 atoms): 155 to 986 s each on 16 vCPUs (AMD EPYC, Intel Xeon).", "a search of outer waters by a learned potential (OrbMol-v2, with a cheap continuum), 11 runs (46 to 62 atoms): 559 to 1,923 s each on 32 vCPUs (AMD EPYC, Intel Xeon).", "relaxation with outer waters by B3LYP-D4 in C-PCM water, in PySCF, 9 runs (46 to 55 atoms): 310 to 756 s each on 16 vCPUs (AMD EPYC, Intel Xeon).", "vibrations with outer waters by B3LYP-D4 in C-PCM water, in PySCF, 12 runs (46 to 62 atoms): 1,449 to 2,553 s each on 32 vCPUs (AMD EPYC, Intel Xeon).", "def2-TZVPD single points in PySCF, in three functionals in SMD water, 9 runs (46 to 55 atoms): 475 to 1,275 s each on 16 vCPUs (AMD EPYC, Intel Xeon).", "relaxation with outer waters by B3LYP-D4 in C-PCM water, in PySCF, 2 runs (62 atoms): 852 to 1,449 s each on 32 vCPUs (AMD EPYC, Intel Xeon).", "def2-TZVPD single points in PySCF, in three functionals in SMD water, 2 runs (62 atoms): 1,161 to 1,199 s each on 32 vCPUs (AMD EPYC, Intel Xeon)."]}